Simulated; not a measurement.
{"formula": "Cs8ZrMo6O24", "space_group": "C2/m", "property": "relaxed structure and formation energy", "method": {"name": "r²SCAN", "program": "dft", "known_error": "On oxides and halides in our tests, it missed measured formation enthalpies by 0.07 eV per atom and volumes by 1% on average. Its competing phases and elements may have used any of our builds. Put on one zero, their energies agreed within 0.13 meV per atom in nine of ten, but about one magnetic run in fifty ended in another state."}, "notes": ["A learned potential took the relaxation's first steps, and DFT finished it. No distortion of lower symmetry was looked for, except any that an order of spins or orbitals brings, so the crystal may be unstable against one.", "The hull is built from a list of measured and predicted phases of these elements, in the same method. Most of those were relaxed by a learned potential and then loosely by DFT, which in a few left the potential's cell as it was.", "In our tests the cohesive energies of 22 transition metals missed by 0.4 eV per atom on average, and a compound carries its elements' errors in proportion.", "A label such as Cs1 counts that element's sites, in the structure's order.", "The formation energy is relative to bcc Cs, ω-Zr (lower in r²SCAN than its usual form), bcc Mo and O₂ molecules.", "Our list of phases has no other structure of this formula, so none was compared.", "In a wide-gap oxide of Ti, V, Nb, Ta, Mo or W, the gap in r²SCAN is typically 0 to 15% below the measured edge of absorption, by our tests."], "structure": {"cell": {"a": 10.401, "b": 19.494, "c": 8.353, "beta": 108.85}, "sites": [["Cs", "4g", 0, 0.3358, 0], ["Cs", "4i", 0.2115, 0, 0.1477], ["Cs", "8j", 0.1916, 0.327, 0.6108], ["Zr", "2c", 0, 0, 0.5], ["Mo", "4i", 0.3802, 0, 0.7037], ["Mo", "8j", 0.1013, 0.154, 0.7821], ["O", "4i", 0.2112, 0, 0.5382], ["O", "4i", 0.353, 0, 0.8984], ["O", "8j", 0.0091, 0.2242, 0.2738], ["O", "8j", 0.0138, 0.0746, 0.6863], ["O", "8j", 0.0242, 0.4277, 0.312], ["O", "8j", 0.1693, 0.1459, 0.0026], ["O", "8j", 0.2342, 0.171, 0.704]], "relaxed_in": "r²SCAN", "before_relaxation": {"source": "a measured one from the Crystallography Open Database", "space_group": "C2/m", "cell": {"a": 10.345, "b": 19.374, "c": 8.291, "beta": 108.81}, "sites": [["Cs", "4g", 0, 0.3337, 0], ["Cs", "4i", 0.2089, 0, 0.1474], ["Cs", "8j", 0.1915, 0.3282, 0.6106], ["Zr", "2c", 0, 0, 0.5], ["Mo", "4i", 0.3783, 0, 0.7032], ["Mo", "8j", 0.1005, 0.1537, 0.7805], ["O", "4i", 0.2112, 0, 0.5307], ["O", "4i", 0.3548, 0, 0.901], ["O", "8j", 0.0093, 0.2254, 0.2768], ["O", "8j", 0.0149, 0.0754, 0.6871], ["O", "8j", 0.0213, 0.4267, 0.3104], ["O", "8j", 0.1691, 0.1463, 0.0039], ["O", "8j", 0.2357, 0.1709, 0.7061]]}}, "values": {"formation_energy_eV_per_atom": -2.389, "energy_above_hull_meV_per_atom": 0, "cohesive_energy_eV_per_atom": 5.29, "band_gap_eV": 4.38, "gap_is_direct": false, "least_direct_gap_eV": 4.39, "density_g_per_cm3": 4.38, "volume_Å3_per_atom": 20.55, "magnetic_order": "none", "dimensions_of_bonding": 3, "is_polar": false, "nearest_neighbours_Å": {"Mo–O": 1.74, "Zr–O": 2.1, "Cs–O": 2.91}, "neighbours": {"Cs1": "10 O at 3.06 to 3.53 Å [2 more O at 4.10 Å]", "Cs2": "8 O at 2.91 to 3.41 Å [2 more O at 4.01 Å]", "Cs3": "10 O at 2.97 to 3.84 Å", "Zr": "6 O (4 at 2.10 and 2 at 2.12 Å) [ZrO₆ octahedron, angles 86 to 94°]", "Mo1 and Mo2": "4 O at 1.74 to 1.85 Å [MoO₄ tetrahedron]", "O1": "1 Mo at 1.85 Å, 1 Zr at 2.12 Å (Mo–O–Zr 143°) and 1 Cs at 3.26 Å", "O2": "1 Mo at 1.74 Å and 3 Cs (1 at 2.91 and 2 at 3.53 Å)", "O3 and O5": "1 Mo at 1.75 Å and 4 Cs at 3.10 to 3.48 Å", "O4": "1 Mo at 1.84 Å, 1 Zr at 2.10 Å (Mo–O–Zr 144°) and 2 Cs at 3.41 and 3.73 Å", "O6 and O7": "1 Mo at 1.74 to 1.75 Å and 3 Cs at 2.97 to 3.47 Å"}, "shortest_distances_of_other_pairs_Å": {"Zr–Mo": 3.75, "Cs–Cs": 3.81, "Cs–Mo": 3.9}, "lowest_mixture_of_other_formulas": [{"formula": "Cs2Mo2O7", "space_group": "P2_1/c", "share_of_atoms": 0.564, "formation_energy_eV_per_atom": -2.251}, {"formula": "Cs2MoO4", "space_group": "Pnma", "share_of_atoms": 0.359, "formation_energy_eV_per_atom": -2.291, "structure_is_from": "the Materials Project"}, {"formula": "ZrO2", "space_group": "P2_1/c", "share_of_atoms": 0.077, "formation_energy_eV_per_atom": -3.742, "structure_is_from": "the Materials Project"}], "energy_above_that_mixture_meV_per_atom": -9}, "measured": ["Measured at an unlisted temperature: a = 10.345 Å, b = 19.374 Å, c = 8.291 Å and β = 108.81° (Kristallografiya 25, 972, 1980; COD 1530183). The relaxed volume is 1.9% larger. In the measured cell, the relaxed fractional coordinates put every atom within 0.07 Å of its measured place.", "Measured: volume 20.17 Å³/atom (diffraction)."], "notes_on_the_results": {"notes": ["Through its 6 O, Zr shares corners with 6 Mo. Through its 4 O, each Mo shares a corner with 1 Zr. That count leaves out Cs.", "The relaxed crystal is itself among the listed phases, one from the Materials Project, and the Materials Project or the COD lists a sample in its space group.", "No moments survive from a start with parallel spins.", "The band gap is indirect, from the zone-boundary point k = (0, 1, 0) to the zone-boundary point k = (0.5, 0.5, 0). The least direct gap lies at the zone-boundary point k = (0.5, 0.5, 0). Here k is in the reciprocal axes of the conventional cell."]}, "run_times": {"relaxation_and_ground_state": ["The learned potential PET-MAD, first guess at the structure, which DFT may not use (39 atoms): 16 s on 4 vCPUs (AMD EPYC).", "r²SCAN single point, 2 runs (39 atoms): 18 s (12 k-points, spin-polarised) and 18 s (48 k-points) on 16 vCPUs (AMD EPYC).", "r²SCAN relaxation (39 atoms, 12 k-points, 5 steps): 16 s on 16 vCPUs (AMD EPYC).", "r²SCAN single point with band energies, 2 runs (39 atoms, 12 k-points): 23 s (bands at 30 k-points) and 25 s (bands at 45 k-points) on 16 vCPUs (AMD EPYC).", "Together these used 28 vCPU-minutes."]}}